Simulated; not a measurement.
{"formula": "GaAl3N4", "space_group": "P-43m", "property": "point defect", "of": {"defect": "interstitial N"}, "method": {"name": "HSE06 supercell at one k-point, with the atoms held where r²SCAN left them after a search in PBEsol, and corrected for its size", "program": "VASP 6.6.1, with our DFT code for the band gap and the permittivities, and pydefect 0.10.1 for the correction", "known_error": "This sort of defect wasn't checked systematically, but donors' levels deeper than 0.1 eV were 0.3 eV from measured ones on average, and anion vacancies' 0.5 eV."}, "notes": ["Each charge's spin was chosen in PBEsol, at a k-point that splits degenerate levels, so a higher one may be the true one. Only its likeliest places were calculated, so a lower one may have been missed. Only the nearest neighbours are listed, so longer bonds may be left out.", "The remaining notes are on the crystal's structure and ground state.", "The gap in r²SCAN is typically 20 to 30% too narrow, by our tests."], "caution": "Some of these results are doubtful; see the notes after them.", "structure": {"cell": {"a": 4.401}, "sites": [["Ga", "1a", 0, 0, 0], ["Al", "3c", 0, 0.5, 0.5], ["N", "4e", 0.2555, 0.2555, 0.2555]], "relaxed_in": "r²SCAN", "starting_structure": "a calculated one from the Open Quantum Materials Database"}, "values": {"host_band_gap_eV": 4.63, "stable_charges": [2, 1, 0, -1], "transition_levels": [{"charges": "+2/+1", "above_valence_band_eV": 0.52, "below_conduction_band_eV": 4.11}, {"charges": "+1/0", "above_valence_band_eV": 2.24, "below_conduction_band_eV": 2.39}, {"charges": "0/-1", "above_valence_band_eV": 3.25, "below_conduction_band_eV": 1.38}]}, "ground_state": {"method": "r²SCAN", "program": "our DFT code", "energy_above_hull_meV_per_atom": 20, "magnetic_order": "none"}, "notes_on_the_results": {"notes": ["Charges from +3 to −3 were calculated, in a supercell of 72 atoms whose images lie 9.8 Å apart. There, at one mean-value k-point, away from Γ, VASP relaxed 24 defect structures with PBEsol, and then, with r²SCAN, the best at each charge that the defect held. A relaxation stops, often at its first step in the second functional, once it is predicted to gain under 4 meV more in the first or 8 meV in the second, and that gain is counted. One that runs out of steps may have up to 50 meV left. The size correction (after Kumagai and Oba) uses a static permittivity of 8.4.", "VASP then ran HSE06 on five of the defect's structures and on the perfect cell, with the atoms held. Those are the states that were stable in r²SCAN or might become so, and the hybrid hasn't tested any other charge. The valence-band top is the perfect cell's highest level, moved by r²SCAN's step from its k-point to the true top, and the gap of 4.6 eV is HSE06's by our DFT code.", "As the Fermi level rises through the gap, the defect's charge goes from +2 to +1, then 0, then −1. (+2/+1) lies 0.52 eV above the valence-band top and 4.11 eV below the conduction-band bottom. (+1/0) lies 2.24 eV above the valence-band top and 2.39 eV below the conduction-band bottom. (0/−1) lies 3.25 eV above the valence-band top and 1.38 eV below the conduction-band bottom.", "Counting from the valence-band top, the study from r²SCAN's energies, in the same gap, has (+3/+2) at 0.06 eV; (+2/+1) at 0.69 eV; (+1/0) at 2.33 eV; (0/−1) at 3.34 eV.", "At a charge of −1, it has 1 N at 1.51 Å and 1 Al at 1.76 Å, and one N atom has moved 0.8 Å away from it. At a charge of 0, with one unpaired electron and 63% of the atoms' spin on one N, it has 1 N at 1.39 Å. At a charge of +1, with two unpaired electrons and 81% of the atoms' spin on two N, it has 1 N at 1.28 Å. At a charge of +2, with one unpaired electron and 59% of the atoms' spin on one N, it has 1 N at 1.21 Å.", "At a charge of +3, HSE06 leaves a force of 1.9 eV/Å, net of any in the perfect cell, on an atom of a localised state that misses being stable by 0.22 eV, so that state might gain up to some tenths of an eV by relaxing.", "HSE06 often makes so wide a gap too narrow, by a few tenths of an eV or, in the widest, by over 2 eV, so levels may lie further from one edge or both than is given, and one just inside the true gap may be missed.", "The remaining notes are on the crystal's structure and ground state.", "Another structure of this formula, one from Alexandria in space group Pmn2_1, lies 18 meV per atom below the crystal."]}, "run_times": {"this_property": ["Our DFT code, r²SCAN single point (8 atoms, 5×5×5 k-mesh): 5 s on 4 vCPUs (AMD EPYC).", "Our DFT code, HSE06 single point with band energies (8 atoms, 54 k-points, bands at 1 k-point): 8 s on 16 vCPUs (AMD EPYC).", "Our DFT code, r²SCAN single point with band energies (8 atoms, 256 k-points, bands at 4 k-points): 6 s on 4 vCPUs (AMD EPYC).", "Our DFT code, r²SCAN DFPT Γ-point phonons, permittivity and Born charges with their ground state (8 atoms, 5×5×5 k-mesh, further k-points of its own for the field's response): 20 s on 4 vCPUs (AMD EPYC).", "pydefect, finite-size charge corrections, 32 runs: 2 to 4 s each on 4 vCPUs, summing to 97 s.", "Its runs, timed or not, include those on the perfect crystal, and the semilocal search for the defect's structures."]}}